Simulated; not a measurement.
{"formula": "Rb2CaCe2S6", "space_group": "C2/m", "property": "Bader charges", "method": {"name": "r²SCAN+rVV10, with Bader's analysis of the density", "program": "our DFT code", "known_error": "In our tests on over 100 crystals, our DFT code's and VASP's mean charges of an element differed by 0.01 e in the median, and by about 0.3 e at most, in perchlorates, where our DFT code's match a calculation with all the electrons."}, "notes": ["A Bader charge is not an oxidation state: in a salt it's usually smaller, and in an alloy it also counts how the atoms share the space.", "Our own script averages the atoms' charges, and gives any maximum of the density on a bond between two like atoms of a non-metal or metalloid to those atoms.", "The remaining notes are on the crystal's structure and ground state.", "r²SCAN leaves the 4f electron of trivalent Ce at the Fermi level, which can make an insulator a metal. A partly filled 4f shell has several states in r²SCAN, and a calculation can end in one that is up to 0.1 eV per atom above the lowest.", "The gap in r²SCAN+rVV10 is typically 20 to 30% too narrow, by our tests."], "caution": "The crystal's structure or ground state is in some doubt; see the notes after the results.", "structure": {"cell": {"a": 7.063, "b": 12.294, "c": 8.006, "beta": 106.36}, "sites": [["Rb", "4g", 0, 0.1619, 0], ["Ca", "2c", 0, 0, 0.5], ["Ce", "4h", 0, 0.3343, 0.5], ["S", "4i", 0.2838, 0, 0.3108], ["S", "8j", 0.2323, 0.1747, 0.6887]], "relaxed_in": "r²SCAN+rVV10", "starting_structure": "a calculated one from the Alexandria database"}, "values": {"mean_charges_e": {"Rb": 0.82, "Ca": 1.52, "Ce": 1.97, "S": -1.19}, "mean_basin_volumes_Å3": {"Rb": 28.9, "Ca": 13.7, "Ce": 18.5, "S": 34.8}}, "ground_state": {"method": "r²SCAN+rVV10", "program": "our DFT code", "energy_above_hull_meV_per_atom": 46, "magnetic_order": "none"}, "notes_on_the_results": {"notes": ["The basins leave out 5% of the cell, where the density is under 0.001 electrons per bohr³.", "The remaining notes are on the crystal's structure and ground state.", "Its Ce comes out tetravalent, with no moment, which is doubtful in a compound without N, O, F or Cl: in our tests Ce was trivalent in all 30 such compounds that had a gap and a measured structure, though most of their formulas ask for that. So the real crystal, if it exists, may have moments on Ce, and then a narrower gap or none, whatever the method's usual error."]}, "run_times": {"this_property": ["Our DFT code, r²SCAN+rVV10 single point with Bader charges (11 atoms, 108 k-points): 24 s on 16 vCPUs (Intel Xeon)."]}}